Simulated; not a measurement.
{"formula": "Al2(AsO4)(OH)3", "space_group": "C2/m", "property": "refractive index and optical absorption", "method": {"name": "r²SCAN by independent particles, moved to HSE06's gap, without excitons, local fields, phonons or spin–orbit coupling", "program": "dft", "known_error": "In our tests on 54 crystals with direct gaps over 1.2 eV, it missed the refractive index measured below the gap by 3% on average, while Abbe numbers were about a quarter too high, and absorption near the edge was often only half the measured."}, "notes": ["The onsets share the error of HSE06's gap. In our tests on 19 crystals other than halides to which it gave over 6 eV, HSE06 missed the measured gap, mostly an edge of absorption, by 0.65 eV on average, and was usually too narrow.", "The remaining notes are on the crystal's structure and ground state.", "The gap in r²SCAN is typically 20 to 30% too narrow, by our tests."], "structure": {"cell": {"a": 13.493, "b": 8.218, "c": 5.179, "beta": 112.55}, "sites": [["Al", "4g", 0, 0.1937, 0], ["Al", "4i", 0.1814, 0, 0.9687], ["H", "4i", 0.1294, 0, 0.3899], ["H", "8j", 0.0997, 0.2428, 0.6809], ["As", "4i", 0.3485, 0, 0.6196], ["O", "4i", 0.0857, 0, 0.1896], ["O", "4i", 0.241, 0, 0.7081], ["O", "4i", 0.3013, 0, 0.2678], ["O", "8j", 0.0781, 0.3307, 0.2883], ["O", "8j", 0.1019, 0.1781, 0.8387]], "relaxed_in": "r²SCAN", "starting_structure": "a guess, made by putting other elements into another crystal's structure, and relaxing or resizing it with learned potentials"}, "values": {"refractive_index_at_long_wavelengths": 1.59, "electronic_permittivity": 2.52, "refractive_index_at_589_nm": 1.6, "birefringence_at_long_wavelengths": 0.009, "birefringence_at_589_nm": 0.009, "abbe_number": 71, "onset_of_direct_absorption_at_1_per_μm_eV": 7.1, "onset_above_band_gap_eV": 0.74, "onset_of_direct_absorption_at_10_per_μm_eV": 7.52, "direct_absorption_at_589_nm_per_μm": 0, "efficiency_of_an_ideal_solar_cell_0.5_μm_thick_by_direct_absorption_percent": 0.0}, "ground_state": {"method": "r²SCAN", "program": "dft", "energy_above_hull_meV_per_atom": 0, "magnetic_order": "none"}, "notes_on_the_results": {"notes": ["Every transition is moved up by 1.27 eV, which makes the least direct gap 6.36 eV, as in HSE06. That is also its band gap.", "The transition across r²SCAN's least direct gap, at Γ, is forbidden or nearly so: its Kane energy 2|p|²/m is under 0.01 eV. The first transition at that point whose mean Kane energy is 1 eV or more lies 0.74 eV higher.", "Direct absorption that is under 1 per μm, but can still matter in a thick piece, begins at the least direct gap of 6.36 eV.", "Some polarisation reaches 1 per μm at 7.06 eV, and at 7.31 eV all of them do, a spread of 0.25 eV. The first polarisation lies along a and the last nearly perpendicular to the ab plane, 84° apart.", "Up to 13 eV, the mean ε₂, smoothed by 0.1 eV, has peaks of 1.7 at 8.6 eV, 1.9 at 10.8 eV and 2.8 at 12.7 eV."]}, "run_times": {"this_property": ["HSE06 single point with band energies (26 atoms, 30 k-points, bands at 4 k-points): 12 s on 16 vCPUs (AMD EPYC).", "r²SCAN single point with independent-particle optics (26 atoms, 72 k-points, 36-point k-mesh for the optics, 131 bands, k·p interpolation between the k-points): 60 s on 4 vCPUs (Intel Xeon).", "r²SCAN single point with independent-particle optics (26 atoms, 72 k-points, 1 k-point for the optics, 44 empty bands): 20 s on 4 vCPUs (Intel Xeon).", "Together these used 8.5 vCPU-minutes."]}}